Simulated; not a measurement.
{"formula": "Eu2GeSe4", "space_group": "P2_1/m", "property": "effective masses", "method": {"name": "r²SCAN+rVV10 without spin–orbit coupling or phonons, as the bare bands' conductivity masses, averaged over each edge's carriers at 300 K", "program": "The DFT code and BoltzTraP2 26.3.1", "known_error": "We have no test on magnets or on bands as narrow as its holes', whose masses depend strongly on the functional, and whose real carriers often hop as small polarons."}, "notes": ["A carrier's mass is the harmonic mean over directions.", "The distance to the next band is the least at one k-point, among the states within 0.1 eV of the edge.", "A density-of-states mass is that of one band with both spins which would hold as many carriers.", "Spin–orbit coupling on its heavy atoms can change the masses markedly.", "The moments are held in their order, which a real crystal may have lost at 300 K. Another order, even of nearly the same energy, can halve or double a heavy mass.", "Values are capped at 50 mₑ. A heavier mass is only rough, and the interpolation's noise can make it far too light.", "r²SCAN+rVV10 puts europium's filled 4f states too high, so the holes here may be theirs where a real crystal's aren't.", "Coordinates of k are in the reciprocal axes of the conventional cell.", "The remaining notes are on the crystal's structure and ground state.", "A real form can lie above another if it is made at high pressure or temperature. DFT can also misrank two forms, as r²SCAN puts rutile above anatase, and hcp Co above bcc.", "r²SCAN can make the volume of a compound of divalent Eu 5% too small.", "r²SCAN puts europium's filled 4f states too high, so the real gap may be much wider than r²SCAN's.", "r²SCAN+rVV10 can choose the wrong magnetic order, or give one to a crystal that really has none."], "caution": "Some of these results are doubtful; see the notes after them.", "values": {"electron_mass_mₑ": 0.94, "electron_masses_by_direction_mₑ": {"at 5° from c": 0.49, "along b": 1.2, "at 5° from the normal to the bc plane": 2.8}, "electron_density_of_states_mass_mₑ": 0.87, "effective_density_of_conduction_states_at_300_K_per_cm3": 2e+19, "conduction_bottom_at": "zone-boundary point k = (0.5, 0, 0)", "distance_to_the_next_conduction_band_of_its_spin_eV": 0.0, "distance_to_the_conduction_bottom_of_the_other_spin_eV": 0.04, "hole_mass_mₑ": "over 50", "hole_masses_by_direction_mₑ": {"along b": 38, "at 5° from c": "over 50", "at 5° from the normal to the bc plane": "over 50"}, "hole_density_of_states_mass_mₑ": 14, "effective_density_of_valence_states_at_300_K_per_cm3": 1.3e+21, "valence_top_at": "Γ", "distance_to_the_next_valence_band_of_its_spin_eV": 0.0, "distance_to_the_valence_top_of_the_other_spin_eV": 1.52}, "structure": {"cell": {"a": 6.919, "b": 6.901, "c": 8.288, "beta": 107.63}, "sites": [["Eu", "2e", 0.2335, 0.25, 0.0602], ["Eu", "2e", 0.2479, 0.25, 0.5605], ["Ge", "2e", 0.7678, 0.25, 0.1937], ["Se", "2e", 0.5845, 0.25, 0.3921], ["Se", "2e", 0.5859, 0.25, 0.9029], ["Se", "4f", -0.0001, 0.5088, 0.2538]], "relaxed_in": "r²SCAN+rVV10", "starting_structure": "a calculated one from the Materials Project"}, "ground_state": {"method": "r²SCAN+rVV10", "program": "dft", "energy_above_hull_meV_per_atom": 34, "magnetic_order": "ferromagnetic", "kind_of_order_is_decided_in_this_method": false}, "notes_on_the_results": {"notes": ["Holes, whose edge lies at Γ: 38.5 mₑ along b, 73 at 5° from c and 170 at 5° from the normal to the bc plane, with a harmonic mean of 66. Their density-of-states mass, that of one band with both spins which would hold as many carriers as all their valleys do, is 14.1 mₑ. At the edge's own wavevector, the next band of its spin lies 0.05 eV lower. Among the states within 0.1 eV of the edge, that vertical distance falls to zero. The other spin's edge lies about 1.52 eV lower.", "The gap of these bands, 0.11 eV, is well under HSE06's, 1.53, so their edges may be other states than the real ones, or have other shapes.", "A check of the slopes at some points suggests that the interpolation makes the holes about 8% too heavy.", "The remaining notes are on the crystal's structure and ground state.", "Another structure of this formula, one built by analogy with a form of Sr₂GeSe₄, in space group Ama2, lies 21 meV per atom below the crystal.", "The magnetic order is undecided, since the lowest states are too close to rank with confidence."]}, "run_times": {"this_property": ["r²SCAN+rVV10 single point with band energies, 5 runs (14 atoms, 96 k-points, spin-polarised): from 34 s (bands at 48 k-points) to 87 s (bands at 320 k-points) on 16 vCPUs (AMD EPYC), summing to 5.2 min.", "BoltzTraP2, band interpolation and Boltzmann transport (14 atoms, 33 bands, 496 irreducible k-points): 13 s on 4 vCPUs (AMD EPYC).", "Together these used 84 vCPU-minutes."]}}